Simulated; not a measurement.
{"formula": "Rb3YNp2S6", "space_group": "C2/m", "property": "band gap", "method": {"name": "HSE06, without phonons or spin–orbit coupling", "program": "dft", "known_error": "We have no test on such magnets, and in our tests on four magnetic dioxides of actinides HSE06 missed the measured gap by 0.3 eV on average."}, "notes": ["The least direct gap is taken within one spin.", "HSE06 with spin–orbit coupling isn't set up here for magnets.", "Spin–orbit coupling, which is left out, splits a partly filled f shell, and may change this gap markedly.", "Coordinates of k are in the reciprocal axes of the conventional cell.", "The remaining notes are on the crystal's structure and ground state.", "A partly filled 5f shell has several states in r²SCAN, and a calculation can end in one that is up to 0.1 eV per atom above the lowest, with another gap and another ranking of the magnetic orders.", "The ground state's moments on neptunium are the spins alone, without the orbital moments that spin–orbit coupling brings. The real moments on neptunium, and their order, may be quite different, or they may vanish.", "r²SCAN puts the filled 5f levels of neptunium too high and the empty ones too low, so the real gap may be much wider than r²SCAN's.", "r²SCAN+rVV10 can choose the wrong magnetic order, or give one to a crystal that really has none."], "caution": "Some of these results are doubtful; see the notes after them.", "structure": {"cell": {"a": 7.157, "b": 12.395, "c": 7.961, "beta": 107.44}, "sites": [["Rb", "2a", 0, 0, 0], ["Rb", "4g", 0, 0.3326, 0], ["Y", "2d", 0, 0.5, 0.5], ["Np", "4h", 0, 0.1666, 0.5], ["S", "4i", 0.2384, 0, 0.6959], ["S", "8j", 0.2287, 0.3366, 0.6956]], "relaxed_in": "r²SCAN+rVV10", "starting_structure": "a calculated one from the Alexandria database"}, "values": {"band_gap_eV": 1.52, "gap_type": "indirect", "valence_top_at": "Γ", "conduction_bottom_at": "zone-boundary point k = (0, 1, 0)", "least_direct_gap_eV": 1.79, "least_direct_gap_at": "zone-boundary point k = (0.5, 0.5, −0.5)", "band_gap_with_spin_orbit_eV": null}, "ground_state": {"method": "r²SCAN+rVV10", "program": "dft", "energy_above_hull_meV_per_atom": 0, "band_gap_eV": 0.64, "band_gap_with_spin_orbit_eV": 0.43, "magnetic_order": "ferromagnetic", "kind_of_order_is_decided_in_this_method": false}, "notes_on_the_results": {"notes": ["Both edges belong to the majority spin.", "HSE06's state is the lower of two that were found with the d or f orbitals filled differently, by 8 meV per atom.", "The remaining notes are on the crystal's structure and ground state.", "The magnetic order is undecided, since the lowest states are too close to rank with confidence.", "The gap depends on the order: in r²SCAN+rVV10 and on the same k-points, another state, with opposed spins and no net moment, has a gap that is 0.14 eV wider.", "A run with spin–orbit coupling can settle in several states, so it was started both afresh and from the saved density of a run without the coupling. The start from the density gives the values with the coupling, since it ended 171 meV per Np atom below the fresh start, which had a gap of 0.06 eV. These starts can't rule out a still lower state. Each run that read the density was on the DFT code, and its time includes a repeat of the run that saved it."]}, "run_times": {"this_property": ["HSE06 single point with band energies, with its SCF unconverged (12 atoms, 3×3×3 k-mesh, bands at 6 k-points, spin-polarised): 73 s on 16 vCPUs (Intel Xeon).", "HSE06 single point with band energies, 2 runs (12 atoms, 3×3×3 k-mesh, bands at 6 k-points, spin-polarised): 6.0 to 6.5 min each on 16 vCPUs (Intel Xeon).", "PBEsol+U single point, 2 runs (12 atoms, 8 k-points, spin-polarised): 7 s to 1.8 min each on 4 vCPUs (Intel Xeon).", "PBEsol+U search for the lowest filling of the orbitals (12 atoms, 8 k-points, spin-polarised, light settings): 51 s on 4 vCPUs (Intel Xeon).", "Together these used 3.8 vCPU-hours."]}}